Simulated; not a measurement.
{"formula": "SrCaGa", "space_group": "Pnma", "property": "relaxed structure and formation energy", "method": {"name": "r²SCAN", "program": "dft", "known_error": "On alloys and other crystals with few anions or none in our tests, it missed measured formation enthalpies by 0.05 eV per atom and volumes by 1.5% on average. Its competing phases and elements may have used any of our builds. Put on one zero, their energies agreed within 0.13 meV per atom in nine of ten, but about one magnetic run in fifty ended in another state."}, "notes": ["A learned potential took the relaxation's first steps, and DFT finished it. No distortion of lower symmetry was looked for, except any that an order of spins or orbitals brings, so the crystal may be unstable against one.", "The hull is built from a list of measured and predicted phases of these elements, in the same method. Most of those were relaxed by a learned potential and then loosely by DFT, which in a few left the potential's cell as it was.", "The states at the Fermi level are averaged over about 0.1 eV.", "The formation energy is relative to fcc Sr (ferromagnetic in r²SCAN, unlike the real metal; the moments lower that metal by about 8 meV per Sr atom), fcc Ca and α-Ga."], "values": {"formation_energy_eV_per_atom": -0.314, "energy_above_hull_meV_per_atom": 63, "cohesive_energy_eV_per_atom": 2.55, "band_gap_eV": 0.0, "states_at_fermi_level_per_eV_per_atom": 0.63, "unenhanced_sommerfeld_coefficient_mJ_per_K2_per_mol_of_atoms": 1.48, "density_g_per_cm3": 3.24, "volume_Å3_per_atom": 33.71, "magnetic_order": "none", "dimensions_of_bonding": 3, "is_polar": false, "nearest_neighbours_Å": {"Ca–Ga": 3.17, "Sr–Ga": 3.28}, "neighbours": {"Sr": "4 Ga (2 at 3.28 and 2 at 3.32 Å), 5 Ca at 3.60 to 4.25 Å and 4 Sr (2 at 3.81 and 2 at 4.23 Å)", "Ca": "4 Ga (2 at 3.17 and 2 at 3.22 Å), 5 Sr at 3.60 to 4.25 Å and 2 Ca at 3.81 Å", "Ga": "4 Ca (2 at 3.17 and 2 at 3.22 Å) and 4 Sr (2 at 3.28 and 2 at 3.32 Å)"}, "shortest_distances_of_other_pairs_Å": {"Ga–Ga": 3.81}, "lowest_mixture_of_other_formulas": [{"formula": "Ca28Ga11", "space_group": "Imm2", "share_of_atoms": 0.464, "formation_energy_eV_per_atom": -0.362, "structure_is_from": "the Materials Project"}, {"formula": "Sr8Ga7", "space_group": "P2_13", "share_of_atoms": 0.434, "formation_energy_eV_per_atom": -0.481, "structure_is_from": "the Materials Project"}, {"formula": "Sr", "share_of_atoms": 0.102}], "energy_above_that_mixture_meV_per_atom": 63}, "structure": {"cell": {"a": 7.661, "b": 3.808, "c": 13.866}, "sites": [["Sr", "4c", 0.1366, 0.25, 0.1135], ["Ca", "4c", 0.125, 0.25, 0.373], ["Ga", "4c", 0.1201, 0.25, 0.7562]], "relaxed_in": "r²SCAN", "before_relaxation": {"source": "a calculated one from the Alexandria database", "space_group": "Pnma", "cell": {"a": 7.712, "b": 3.845, "c": 13.666}, "sites": [["Sr", "4c", 0.1351, 0.25, 0.1122], ["Ca", "4c", 0.1246, 0.25, 0.3751], ["Ga", "4c", 0.121, 0.25, 0.756]]}}, "notes_on_the_results": {"notes": ["Another structure of this formula, one from Alexandria in space group Pnma too but with its atoms arranged differently, lies 40 meV per atom below the crystal. That structure has a formation energy of −0.355 eV per atom and 33.1 Å³ per atom, and is listed with 12 atoms in its primitive cell. On its own mesh of k-points, that structure's gap is zero in r²SCAN.", "No moments survive from a start with parallel spins."]}, "run_times": {"relaxation_and_ground_state": ["The learned potential PET-MAD, first guess at the structure, which DFT may not use (12 atoms): 12 s on 4 vCPUs (Intel Xeon).", "r²SCAN single point, 3 runs (12 atoms): from 14 s (84 k-points, light settings) to 50 s (24 k-points, spin-polarised) on 4 vCPUs (Intel Xeon), summing to 98 s.", "r²SCAN single point (12 atoms, 240 k-points): 14 s on 16 vCPUs (Intel Xeon).", "r²SCAN relaxation (12 atoms, 96 k-points, 5 steps): 11 s on 16 vCPUs (Intel Xeon).", "r²SCAN single point with band energies (12 atoms, 112 k-points, bands at 142 k-points): 29 s on 16 vCPUs (Intel Xeon).", "Together these used 22 vCPU-minutes."]}}